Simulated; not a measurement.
{"formula": "Y2Cu3Ga2", "space_group": "C2/m", "property": "relaxed structure and formation energy", "method": {"name": "r²SCAN", "program": "dft", "known_error": "On alloys and other crystals with few anions or none in our tests, it missed measured formation enthalpies by 0.05 eV per atom and volumes by 1.5% on average. Its competing phases and elements may have used any of our builds. Put on one zero, their energies agreed within 0.13 meV per atom in nine of ten, but about one magnetic run in fifty ended in another state."}, "notes": ["A learned potential took the relaxation's first steps, and DFT finished it. No distortion of lower symmetry was looked for, except any that an order of spins or orbitals brings, so the crystal may be unstable against one.", "The hull is built from a list of measured and predicted phases of these elements, in the same method. Most of those were relaxed by a learned potential and then loosely by DFT, which in a few left the potential's cell as it was.", "In our tests the cohesive energies of 22 transition metals missed by 0.4 eV per atom on average, and a compound carries its elements' errors in proportion.", "The states at the Fermi level are averaged over about 0.1 eV.", "A label such as Cu1 counts that element's sites, in the structure's order.", "The formation energy is relative to hcp Y (ferromagnetic in r²SCAN, unlike the real metal; the moments lower that metal by about 40 meV per Y atom), fcc Cu and α-Ga.", "Our list of phases has no other structure of this formula, so none was compared."], "structure": {"cell": {"a": 10.264, "b": 4.136, "c": 6.379, "beta": 112.96}, "sites": [["Y", "4i", 0.3553, 0, 0.241], ["Cu", "2a", 0, 0, 0], ["Cu", "4i", 0.0971, 0, 0.4191], ["Ga", "4i", 0.3541, 0, 0.7596]], "relaxed_in": "r²SCAN", "before_relaxation": {"source": "a calculated one from the Alexandria database", "space_group": "C2/m", "cell": {"a": 10.295, "b": 4.161, "c": 6.461, "beta": 112.97}, "sites": [["Y", "4i", 0.356, 0, 0.2387], ["Cu", "2a", 0, 0, 0], ["Cu", "4i", 0.0984, 0, 0.4214], ["Ga", "4i", 0.353, 0, 0.7613]]}}, "values": {"formation_energy_eV_per_atom": -0.443, "energy_above_hull_meV_per_atom": 63, "cohesive_energy_eV_per_atom": 4.1, "band_gap_eV": 0.0, "states_at_fermi_level_per_eV_per_atom": 0.47, "unenhanced_sommerfeld_coefficient_mJ_per_K2_per_mol_of_atoms": 1.1, "density_g_per_cm3": 6.76, "volume_Å3_per_atom": 17.81, "magnetic_order": "none", "dimensions_of_bonding": 3, "is_polar": false, "nearest_neighbours_Å": {"Cu–Cu": 2.46, "Cu–Ga": 2.5, "Y–Cu": 2.9}, "neighbours": {"Y": "8 Cu at 2.90 to 3.36 Å, 5 Ga at 2.98 to 3.31 Å and 3 Y (1 at 3.48 and 2 at 3.64 Å)", "Cu1": "2 Cu at 2.46 Å, 4 Ga at 2.66 Å and 6 Y (4 at 3.26 and 2 at 3.36 Å)", "Cu2": "2 Cu at 2.46 and 2.58 Å, 3 Ga (2 at 2.50 and 1 at 2.68 Å) and 5 Y (2 at 2.90, 2 at 3.09 and 1 at 3.27 Å)", "Ga": "5 Cu (2 at 2.50, 2 at 2.66 and 1 at 2.68 Å) and 5 Y at 2.98 to 3.31 Å"}, "shortest_distances_of_other_pairs_Å": {"Ga–Ga": 3.35}, "lowest_mixture_of_other_formulas": [{"formula": "YCuGa", "space_group": "Pnma", "share_of_atoms": 0.714, "formation_energy_eV_per_atom": -0.58, "structure_is_from": "Alexandria"}, {"formula": "YCu4Ga", "space_group": "Cmmm", "share_of_atoms": 0.286, "formation_energy_eV_per_atom": -0.321, "structure_is_by_analogy": true}], "energy_above_that_mixture_meV_per_atom": 63}, "notes_on_the_results": {"notes": ["No lower state came from starting with parallel or opposed spins."]}, "run_times": {"relaxation_and_ground_state": ["The learned potential PET-MAD, first guess at the structure, which DFT may not use (7 atoms): 12 s on 4 vCPUs (AMD EPYC).", "r²SCAN single point, 7 runs (7 atoms): from 8 s (288 k-points, light settings) to 20 s (288 k-points, spin-polarised, light settings) on 4 vCPUs (AMD EPYC), summing to 98 s.", "r²SCAN single point, 5 runs: from 9 s (7 atoms, 784 k-points) to 26 s (14 atoms, 144 k-points, spin-polarised, light settings) on 16 vCPUs, summing to 80 s.", "r²SCAN relaxation (7 atoms, 300 k-points, 6 steps): 17 s on 16 vCPUs (Intel Xeon).", "r²SCAN single point with band energies (7 atoms, 392 k-points, bands at 488 k-points): 13 s on 16 vCPUs (AMD EPYC).", "Together these used 37 vCPU-minutes."]}}